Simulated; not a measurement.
{"material": "amorphous Sb₃₇Ge₂₄Se₃₉", "nominal_atomic_percent": {"Ge": 24.0, "Sb": 37.0, "Se": 39.0}, "how_its_cells_were_made": "A learned potential (a NEP) cooled 6 melts of about 99 atoms (starting temperature 1200 K) at 0.7 K/ps, under 0.3 GPa, and another, PET-MAD, annealed them. VASP, in r²SCAN+rVV10 without spin, then relaxed each glass's atoms and volume at 0 K. The melts were cooled under a load, which was chosen to bring six trial glasses near their measured densities. So fast a quench leaves more disorder than a real glass has, and the composition may really crystallise or unmix.", "cell": "Number 1 of 6. One cell's values scatter about the glass's.", "atoms_in_the_cell": {"Ge": 23, "Sb": 36, "Se": 38}, "structure": {"method": "A learned potential's quench, last relaxed in r²SCAN+rVV10 by our DFT code.", "cubic_cell_side_angstrom": 14.206, "positions_angstrom": {"Ge": [[3.81, 9.66, 6.17], [7.1, 5.74, 6.4], [10.29, 5.79, 11.92], [13.15, 7.08, 13.52], [11.19, 0.05, 0.39], [8.02, 5.2, 4.2], [12.45, 13.65, 9.74], [10.79, 10.69, 2.6], [12.14, 11.92, 0.48], [3.18, 11.93, 3.33], [8.5, 7.75, 9.37], [4.81, 11.98, 6.35], [12.6, 2.87, 12.44], [4.82, 5.03, 5.94], [6.92, 2.65, 13.96], [12.4, 11.54, 11.2], [9.84, 8.32, 3.49], [6.8, 10.42, 9.12], [2.7, 2.24, 3.88], [10.52, 2.16, 4.0], [3.7, 11.87, 9.54], [3.16, 1.36, 1.59], [5.27, 10.63, 0.42]], "Sb": [[13.73, 5.87, 9.69], [0.34, 1.13, 13.18], [6.39, 7.97, 7.7], [4.77, 2.4, 5.56], [1.76, 0.6, 10.71], [11.71, 9.31, 7.48], [4.31, 1.46, 11.8], [3.0, 6.13, 7.56], [13.88, 13.78, 3.39], [13.79, 9.87, 9.51], [10.15, 1.19, 7.9], [8.17, 0.9, 4.07], [8.46, 2.91, 11.74], [8.62, 4.26, 7.93], [5.56, 1.73, 9.2], [8.26, 12.16, 13.16], [3.65, 4.21, 12.37], [2.64, 3.42, 8.21], [11.56, 4.05, 10.25], [0.23, 3.2, 6.58], [1.95, 9.0, 0.4], [10.02, 5.52, 0.39], [6.5, 3.11, 3.32], [7.84, 10.77, 4.81], [6.55, 4.34, 9.95], [1.76, 13.25, 1.4], [13.48, 8.44, 5.32], [12.17, 11.93, 6.32], [12.77, 4.58, 0.37], [12.4, 1.78, 2.09], [1.82, 3.24, 0.21], [12.09, 6.78, 3.31], [2.12, 6.68, 3.86], [5.77, 0.66, 1.35], [0.79, 4.08, 3.87], [4.8, 6.69, 9.72]], "Se": [[5.84, 12.05, 10.6], [8.93, 13.63, 1.03], [10.64, 10.92, 12.98], [13.51, 5.64, 7.11], [5.64, 4.67, 14.04], [4.33, 9.96, 2.51], [10.29, 4.47, 4.71], [7.88, 0.87, 10.26], [1.91, 10.89, 5.04], [10.17, 6.41, 8.34], [1.38, 0.62, 5.09], [8.95, 3.23, 1.09], [12.81, 8.47, 1.29], [5.04, 12.89, 13.83], [7.96, 7.0, 2.64], [11.75, 1.22, 5.82], [7.59, 10.1, 0.38], [14.16, 12.28, 8.47], [2.1, 6.55, 1.29], [4.63, 6.08, 3.8], [0.97, 7.8, 12.48], [11.64, 7.8, 11.79], [7.19, 12.01, 7.08], [13.93, 11.59, 13.04], [13.02, 10.54, 3.75], [5.01, 13.2, 4.3], [8.09, 6.7, 11.49], [7.87, 1.29, 6.62], [9.06, 8.72, 5.79], [9.07, 10.01, 9.91], [1.02, 3.75, 10.22], [10.76, 1.22, 12.49], [4.12, 9.21, 13.13], [2.24, 12.31, 11.33], [3.55, 13.45, 7.77], [9.98, 12.24, 4.57], [3.16, 9.73, 8.6], [10.44, 12.81, 8.35]]}}, "density": {"method": "The volume that VASP's r²SCAN+rVV10 gave after the learned potential's quench.", "known_error": "It was about 4% under the measured density in 32 chalcogenide glasses and films.", "g_per_cm3": 5.24}, "thermal_conductivity": {"method": "Calculated by the harmonic theory of Allen and Feldman, in r²SCAN+rVV10 without spin, by our plane-wave PAW DFT code. That relaxed the cell's atoms again at its volume, to 0.003 eV/Å, and found its force constants by perturbation theory, at 300 eV and Γ. They were interpolated to 4×4×4 wavevectors, with the long-ranged forces of the Born charges. A mode's diffusivity sums its couplings to the others by the heat flux, and we gave that sum's delta function a Gaussian's standard deviation of 0.38 meV, which is four spacings of the lower half of the modes. The modes have Bose–Einstein statistics, and the structure is frozen at every temperature. Anharmonicity, the long free paths of sound waves, any electrons' heat and a film's interfaces are left out.", "known_error": "It usually reads low, and it failed its check on changes. For about 35 chalcogenide glasses and films at room temperature, it gave a median of about 0.75 of the measured value, and 0.6 to 1.15 for eight in ten. Most bulk selenides read about 0.7, as did Ge₂Sb₂Te₅, the best-measured film, while one laboratory's films and two Te-rich glasses mostly read high. It followed the changes among bulk Ge–Ga–Se glasses, but among like tellurides it did worse than assuming none. Other temperatures are unchecked, and many such glasses soften or crystallise below 600 K.", "at_300_k_w_per_m_k": 0.16, "along_x_y_and_z_at_300_k_w_per_m_k": [0.178, 0.147, 0.155], "by_temperature_w_per_m_k": {"100 K": 0.147, "150 K": 0.154, "200 K": 0.158, "250 K": 0.159, "300 K": 0.16, "400 K": 0.161, "500 K": 0.161, "600 K": 0.162}}, "dielectric_response": {"method": "Perturbation theory in r²SCAN+rVV10 by our DFT code, on one shifted k-point, with the ions' part from the harmonic modes at Γ. One soft mode can dominate that part in a cell.", "known_error": "These weren't checked against measurements, and defect levels in a quenched cell's gap can inflate them. In 99 chalcogenide cells the electronic constant was a median 6% above that of a method in VASP, and the static one 9%. In this cell, the program warned that the k-points may be too few for this response.", "electronic_dielectric_constant": 14.8, "static_dielectric_constant": 23.9, "mean_born_charges_e": {"Ge": 1.75, "Sb": 1.16, "Se": -2.15}}, "run_times": ["r²SCAN+rVV10 relaxation, perturbation theory with a field and Allen–Feldman sums in our DFT code (97 atoms): 1,046 s on 16 vCPUs (AMD EPYC)."]}